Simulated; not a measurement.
{"formula": "Fe3Ge", "space_group": "I4/mmm", "property": "orbital make-up of the electronic states", "method": {"name": "r²SCAN, with Löwdin's projections of the states", "program": "our DFT code", "known_error": "In our tests on 61 crystals, our DFT code and VASP agreed within 0.05 eV on a centre and 1 point on a share nine times in ten, but another choice of orbitals often changes a share by 10 to 60% of itself, and typically moves a centre by 0.1 eV, or by 0.3 for an early metal's d and 0.7 for a metal's p."}, "notes": ["Our DFT code projects the states on free atoms' orbitals, made orthogonal by Löwdin's method, and our own script averages over energy, so counts and shares are approximate.", "A shell's centre is the mean energy of the middle 80% of its filled states, over all its element's atoms, and its marks are the means around their 10% and 90% points. Its count includes its share of the bonds, so a formally empty shell has one too.", "Energies are from the Fermi level, and states are counted down to −12 eV, or −17 for Ge 4s and Ge 4p. A shell may have gaps between its marks, so its centre is a mean and needn't be a level. Weight in a distant band can pull a mark far out, and the centre too.", "Densities of states are of both spins, and are converged to about 5%, except beside narrow peaks and in dips. Those at the Fermi level are averaged over about 0.1 eV, so beside a steep edge they take in its tail.", "The rest of the states lies in shells that aren't named, such as most elements' outer s, or in no orbital, as between the atoms. Most metals' empty p shells aren't projected on, so their neighbours' counts and shares take in part of that weight.", "The remaining notes are on the crystal's structure and ground state.", "r²SCAN puts the magnetic metals Cr, Fe and Co too low in energy beside many of their compounds, so one that has been made can seem unstable, most of all where that element is among its competing phases.", "r²SCAN can give a metal moments that are too large, or that the real one lacks, and can choose the wrong order."], "values": {"filled_shells": {"Fe 3d": {"electrons_per_atom": 6.8, "centre_eV": -2.8, "lower_mark_eV": -4.9, "upper_mark_eV": -0.9}, "Ge 4s": {"electrons_per_atom": 1.5, "centre_eV": -10.15, "lower_mark_eV": -11.6, "upper_mark_eV": -4.6}, "Ge 4p": {"electrons_per_atom": 3.4, "centre_eV": -4.68, "lower_mark_eV": -6.9, "upper_mark_eV": -1.5}}, "states_at_the_fermi_level_per_eV_per_atom": 0.57, "mean_states_per_eV_per_atom_in_ranges_from_the_fermi_level": {"−1.5 to 0 eV": 0.78, "−0.3 to 0 eV": 0.53, "0 to 0.3 eV": 0.64, "0 to 1.5 eV": 0.71}, "shares_at_the_fermi_level_percent": {"Fe 3d": 78, "Ge 4p": 11, "Ge 4s": 2, "the rest": 9}, "states_at_the_fermi_level_per_eV_per_atom_of_its_element": {"Fe 3d": 0.59, "Ge 4s": 0.049, "Ge 4p": 0.25}}, "structure": {"cell": {"a": 3.79, "c": 6.791}, "sites": [["Fe", "2a", 0, 0, 0], ["Fe", "4d", 0, 0.5, 0.25], ["Ge", "2b", 0, 0, 0.5]], "relaxed_in": "r²SCAN", "starting_structure": "a calculated one from the Open Quantum Materials Database"}, "ground_state": {"method": "r²SCAN", "program": "our DFT code", "energy_above_hull_meV_per_atom": 48, "magnetic_order": "ferromagnetic"}, "notes_on_the_results": {"notes": ["Within 1.5 eV of the Fermi level the density of states, per eV and atom and averaged over about 0.1 eV, is highest (1.52) at the lower end of that range. Within 1.5 eV of the Fermi level it is lowest (0.52) at −0.15 eV.", "The remaining notes are on the crystal's structure and ground state.", "The crystal lies 48 meV per atom above another structure of this formula, one from the Materials Project in space group Pm-3m."]}, "run_times": {"this_property": ["Our DFT code, r²SCAN single point with density of states (4 atoms, 11×11×11 k-mesh, 20×20×20 k-mesh for the density of states, spin-polarised): 21 s on 16 vCPUs (AMD EPYC)."]}}